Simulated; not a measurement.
{"formula": "YSi3", "space_group": "Cmcm", "property": "plasma frequency and Fermi velocity", "method": {"name": "r²SCAN", "program": "The DFT code and BoltzTraP2 26.3.1", "known_error": "In our tests on 28 metals, its plasma frequencies missed the measured ones by 13% in the median and were mostly too high, most of all in the magnets Fe and FeSn, at 1.7 and 2.6 times the measured."}, "notes": ["BoltzTraP2 interpolated the bands from 1656 irreducible k-points. The sums over the Fermi surface are at 300 K, without spin–orbit coupling. The plasma frequency is Drude's, unscreened. All electrons are taken to have one mean free path λ, which isn't calculated. Correlations that make electrons heavier are left out."], "values": {"plasma_frequency_eV": 5.06, "rms_fermi_velocity_1e5_m_per_s": 7.78, "resistivity_times_mean_free_path_1e-16_ohm_m2": 15.9, "lowest_plasma_frequency_eV": 2.72, "highest_plasma_frequency_eV": 6.06, "resistivity_times_mean_free_path_along_best_axis_1e-16_ohm_m2": 11.8, "resistivity_times_mean_free_path_along_worst_axis_1e-16_ohm_m2": 41.7}, "structure": {"cell": {"a": 3.842, "b": 21.018, "c": 3.772}, "sites": [["Y", "4c", 0, 0.0859, 0.25], ["Si", "4c", 0, 0.4668, 0.25], ["Si", "4c", 0, 0.6933, 0.25], ["Si", "4c", 0, 0.8053, 0.25]], "relaxed_in": "r²SCAN", "starting_structure": "a calculated one from the Alexandria database"}, "ground_state": {"method": "r²SCAN", "program": "dft", "energy_above_hull_meV_per_atom": 142, "magnetic_order": "none"}, "notes_on_the_results": {"notes": ["The plasma frequency is 6.06 eV along c, 5.72 along a and 2.72 along b, with a root mean square of 5.06. On their own k-mesh, these sums have 0.31 states per eV and atom at the Fermi level.", "The resistivity times λ is 11.8 × 10⁻¹⁶ Ω m² along c, 12.4 along a and 41.7 along b, with a harmonic mean of 15.9."]}, "run_times": {"this_property": ["r²SCAN single point with band energies (8 atoms, 280 k-points, bands at 102 k-points): 12 s on 4 vCPUs (AMD EPYC).", "r²SCAN single point with band energies, 6 runs (8 atoms, 280 k-points): from 6 s (bands at 265 k-points) to 14 s (bands at 1,656 k-points) on 16 vCPUs (AMD EPYC), summing to 48 s.", "BoltzTraP2, band interpolation and Boltzmann transport, 4 runs (8 atoms, 5 bands): from 6 s (102 irreducible k-points) to 16 s (1,656 irreducible k-points) on 4 vCPUs (Intel Xeon), summing to 38 s.", "Together these used 16 vCPU-minutes."]}}